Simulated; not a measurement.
{"formula": "Ti2N", "space_group": "P4_2/mnm", "property": "vacancy", "of": {"defect": "Ti vacancy", "charge": 0}, "method": {"name": "r²SCAN supercell, relaxed in a fixed cell", "program": "dft", "known_error": "In 25 pure metals the vacancy's energy was 0.3 eV from the measured one on average and up to 1.1 eV off; no alloy or metallic compound was checked, and of magnetic compounds only two oxides, whose O vacancies were 0.3 and 0.9 eV too high."}, "notes": ["It is in a supercell of 72 atoms that repeats every 9.9 Å.", "In the compound the chemical potential of Ti is at most its element's, and wherever it is lower, the vacancy costs less by as much."], "caution": "Some of these results are doubtful; see the notes after them.", "structure": {"cell": {"a": 4.936, "c": 3.022}, "sites": [["Ti", "4f", 0.2968, 0.2968, 0], ["N", "2a", 0, 0, 0]], "relaxed_in": "r²SCAN", "starting_structure": "a measured one from the Crystallography Open Database"}, "values": {"formation_energy_with_its_atom_put_in_its_element_eV": 3.82, "the_same_with_no_atom_moved_eV": 4.19, "element_as": "ω-Ti (space group P6/mmm, lower in r²SCAN than its usual form)", "change_of_net_moment_muB": 0.0}, "ground_state": {"method": "r²SCAN", "program": "dft", "energy_above_hull_meV_per_atom": 0, "magnetic_order": "none"}, "notes_on_the_results": {"notes": ["Relaxing moves the nearest atoms: 3 N by under 0.01 Å on average.", "A learned potential (PET-OMat) gave DFT its first guess. It finds the crystal itself ready to distort, which may be its own error, so it didn't look for other minima, and one may be lower."]}, "run_times": {"this_property": ["The learned potential PET-OMat, relaxations of a supercell with a vacancy (71 atoms, 1 defect position): 29 s on 16 vCPUs (Intel Xeon).", "r²SCAN relaxation in a fixed cell, 2 runs (16 k-points): 5.7 min (72 atoms, 4 steps) and 6.3 min (71 atoms, 5 steps) on 16 vCPUs (AMD EPYC).", "r²SCAN single point, 4 runs (71 atoms): from 29 s (16 k-points) to 3.8 min (16 k-points, spin-polarised) on 16 vCPUs (AMD EPYC), summing to 11 min.", "r²SCAN single point, 2 runs (6 atoms): 1 s (192 k-points) and 24 s (2,400 k-points) on 4 vCPUs.", "Together these used 6.3 vCPU-hours.", "Its runs, timed or not, include those on the perfect crystal, but not any shared ones behind its element's energy."]}}